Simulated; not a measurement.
{"formula": "Rb3YAc2O6", "space_group": "C2/m", "property": "refractive index and optical absorption", "method": {"name": "r²SCAN by independent particles, moved to HSE06's gap, without excitons, local fields, phonons or spin–orbit coupling", "program": "dft", "known_error": "In our tests on 54 crystals with direct gaps over 1.2 eV, it missed the refractive index measured below the gap by 3% on average, while Abbe numbers were about a quarter too high, and absorption near the edge was often only half the measured."}, "notes": ["The remaining notes are on the crystal's structure and ground state.", "The gap in r²SCAN is typically 20 to 30% too narrow, by our tests.", "With spin–orbit coupling a gap in r²SCAN is usually too narrow, so it needn't be nearer the real one than the gap without."], "caution": "Some of these results are doubtful; see the notes after them.", "values": {"refractive_index_at_long_wavelengths": 1.84, "electronic_permittivity": 3.38, "refractive_index_at_589_nm": 1.87, "refractive_index_at_589_nm_by_polarisation": {"perpendicular to the ab plane": 1.83, "along a": 1.89, "along b": 1.89}, "birefringence_at_long_wavelengths": 0.062, "birefringence_at_589_nm": 0.068, "abbe_number": 37, "onset_of_direct_absorption_at_1_per_μm_eV": 4.7, "onset_above_band_gap_eV": 0.22, "onset_of_direct_absorption_at_10_per_μm_eV": 5.22, "direct_absorption_at_589_nm_per_μm": 0, "efficiency_of_an_ideal_solar_cell_0.5_μm_thick_by_direct_absorption_percent": 0.0}, "structure": {"cell": {"a": 6.478, "b": 11.225, "c": 6.904, "beta": 108.12}, "sites": [["Rb", "2a", 0, 0, 0], ["Rb", "4g", 0, 0.3386, 0], ["Y", "2d", 0, 0.5, 0.5], ["Ac", "4h", 0, 0.1669, 0.5], ["O", "4i", 0.2498, 0, 0.6825], ["O", "8j", 0.2159, 0.3448, 0.6828]], "relaxed_in": "r²SCAN", "starting_structure": "a calculated one from the Alexandria database"}, "ground_state": {"method": "r²SCAN", "program": "dft", "energy_above_hull_meV_per_atom": 17, "magnetic_order": "none"}, "notes_on_the_results": {"notes": ["Every transition is moved up by 0.84 eV, which makes the least direct gap 4.49 eV, as in HSE06. That is also its band gap, to within 0.02 eV.", "The transition across r²SCAN's least direct gap, at Γ, is forbidden or nearly so: its Kane energy 2|p|²/m is under 0.01 eV. The first transition at that point whose mean Kane energy is 1 eV or more lies 0.35 eV higher.", "Some polarisation reaches 1 per μm at 4.65 eV, and at 4.86 eV all of them do, a spread of 0.21 eV. The first polarisation lies along b and the last nearly perpendicular to the ab plane, 90° apart.", "Up to 11 eV, the mean ε₂, smoothed by 0.1 eV, has peaks of 4.2 at 8.5 eV and 4.3 at 9.7 eV.", "Spin–orbit coupling, which is left out, narrows the least direct gap by 0.13 eV, and may move the onsets by as much.", "The onsets share the error of HSE06's gap. In our tests on crystals other than halides to which it gave 4 to 6 eV, HSE06 missed 14 measured band gaps by 0.4 eV on average, nearly always too narrow, and 28 edges of absorption by as much, either way."]}, "run_times": {"this_property": ["HSE06 single point with band energies (12 atoms, 3×3×3 k-mesh, bands at 7 k-points): 39 s on 16 vCPUs (Intel Xeon).", "r²SCAN single point with independent-particle optics, 2 runs (12 atoms, 80 k-points): 28 s (1 k-point for the optics, 54 empty bands) and 8.1 min (76 empty bands, k·p interpolation between the k-points) on 4 vCPUs (Intel Xeon).", "Together these used 44 vCPU-minutes."]}}